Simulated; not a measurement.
{"formula": "C11H23FeN2SSi2", "space_group": "P-1", "property": "band gap and magnetic moments under pressure", "method": {"name": "r²SCAN+rVV10, from cells of slightly less and more volume with the shape and atoms relaxed, at 0 K", "program": "dft", "known_error": "In our tests of r²SCAN on nine mostly stiff crystals without moments, the gap's dE/d ln V was on average 1.0 eV from the measured one and its dE/dP 7 meV per GPa, though a soft crystal's error per GPa can be many times that, and those tests say nothing of a magnet's slopes."}, "notes": ["The remaining notes are on the crystal's structure and ground state.", "Without a U, the gap in r²SCAN+rVV10 of a compound with moments on an open d shell can be several times too narrow.", "r²SCAN+rVV10 can choose the wrong magnetic order, or give one to a crystal that really has none."], "structure": {"cell": {"a": 8.963, "b": 9.086, "c": 11.235, "alpha": 106.25, "beta": 95.13, "gamma": 115.11}, "sites": [["N", "2i", 0.2128, 0.1801, 0.2813], ["N", "2i", 0.2503, 0.3706, 0.0816], ["H", "2i", 0.0469, 0.5095, 0.4171], ["H", "2i", 0.0119, 0.6176, 0.747], ["H", "2i", 0.0803, 0.0012, 0.5818], ["H", "2i", 0.0638, 0.2998, 0.9247], ["H", "2i", 0.1122, 0.8155, 0.3083], ["H", "2i", 0.1538, 0.845, 0.5453], ["H", "2i", 0.1776, 0.9645, 0.7068], ["H", "2i", 0.2022, 0.5343, 0.3288], ["H", "2i", 0.1834, 0.4472, 0.6119], ["H", "2i", 0.1835, 0.7874, 0.1651], ["H", "2i", 0.2078, 0.5802, 0.8882], ["H", "2i", 0.2516, 0.2892, 0.6015], ["H", "2i", 0.3037, 0.804, 0.3054], ["H", "2i", 0.3752, 0.4772, 0.5674], ["H", "2i", 0.3837, 0.1303, 0.5448], ["H", "2i", 0.3948, 0.8997, 0.7504], ["H", "2i", 0.3878, 0.2538, 0.7893], ["H", "2i", 0.4473, 0.4609, 0.2365], ["H", "2i", 0.4129, 0.7187, 0.762], ["H", "2i", 0.4373, 0.8578, 0.514], ["H", "2i", 0.4619, 0.0747, 0.1176], ["H", "2i", 0.4905, 0.8085, 0.034], ["H", "2i", 0.4732, 0.6759, 0.474], ["Fe", "2i", 0.1188, 0.1307, 0.1061], ["Si", "2i", 0.1178, 0.2688, 0.3871], ["Si", "2i", 0.346, 0.0943, 0.3121], ["C", "2i", 0.0857, 0.4387, 0.3413], ["C", "2i", 0.0936, 0.9016, 0.6113], ["C", "2i", 0.1849, 0.4031, 0.9858], ["C", "2i", 0.2242, 0.8528, 0.2686], ["C", "2i", 0.2456, 0.38, 0.5575], ["C", "2i", 0.2663, 0.5588, 0.9658], ["C", "2i", 0.4006, 0.4931, 0.1602], ["C", "2i", 0.4225, 0.6854, 0.047], ["C", "2i", 0.464, 0.1828, 0.4839], ["C", "2i", 0.4906, 0.6514, 0.1455], ["C", "2i", 0.4851, 0.8576, 0.7799], ["S", "2i", 0.152, 0.9419, 0.9539]], "relaxed_in": "r²SCAN+rVV10", "starting_structure": "a measured one from the Crystallography Open Database"}, "values": {"gap_slope_with_pressure_meV_per_GPa": null, "gap_slope_with_log_volume_eV": null, "least_direct_gap_slope_with_log_volume_eV": null, "log_moment_slope_with_log_volume": null, "hydrostatic_bulk_modulus_GPa": null}, "ground_state": {"method": "r²SCAN+rVV10", "program": "dft", "energy_above_hull_meV_per_atom": 138, "band_gap_eV": 1.95, "magnetic_order": "antiferromagnetic"}, "notes_on_the_results": {"notes": ["Under pressure the structure rearranges, with atoms moving by up to 0.14 Å, so the numbers that follow may be far off, and don't count as results. With 2% less and more volume (steps of 0.02 in ln V), and the shape and atoms relaxed, in the same magnetic order, the pressure changes by +0.21 and −0.18 GPa, which is a bulk modulus of 9.5 GPa. Each 1% of volume changes a by 0.35%, b by 0.29% and c by 0.33%, and the angles too. The r²SCAN+rVV10 gap changes by −3 meV when squeezed and by +3 meV when stretched, so dE/d ln V is 0.14 eV and dE/dP is −15.0 meV per GPa. The least direct gap changes by −2 meV when squeezed and by +2 meV when stretched, so its dE/d ln V is 0.10 eV and its dE/dP is −10.1 meV per GPa. The integral of the spin density's size, which is 0.11 μB per atom, changes by −0.08% when squeezed and by +0.06% when stretched, so d ln m/d ln V is 0.04.", "The remaining notes are on the crystal's structure and ground state.", "Its volume ends 6% smaller than in the measured structure from which it began. The calculation leaves out thermal and zero-point expansion."]}, "run_times": {"this_property": ["r²SCAN+rVV10 relaxation in a fixed cell, 11 runs (80 atoms, 60 k-points, spin-polarised): from 3.5 min to 9.0 min (both of those: 7 steps) on 16 vCPUs, summing to 59 min.", "r²SCAN+rVV10 single point with band energies, 3 runs (80 atoms, 60 k-points, bands at 66 k-points, spin-polarised): 3.7 to 4.5 min each on 16 vCPUs (Intel Xeon), summing to 12 min.", "Together these used 19 vCPU-hours."]}}